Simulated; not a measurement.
{"formula": "Na2EuP4O12", "space_group": "P4/nbm", "property": "electric field gradients and quadrupole couplings", "method": {"name": "r²SCAN", "program": "dft", "known_error": "In our tests on 74 crystals, none a known magnet or with a U, 83 quadrupole couplings lay typically 10% from the measured ones, but small ones can be far off, and in four salts with nearly degenerate d orbitals Fe's Mössbauer splittings were mostly 1.6 to 3 times too large."}, "notes": ["The gradients are for atoms at rest. Vzz is the tensor's principal value of largest size. A coupling is the size of eQVzz/h, for the isotope's tabulated quadrupole moment Q (Stone, IAEA, INDC(NDS)-0833, 2021). A site's number counts its element's sites in the structure's order.", "Spin–orbit coupling is left out, which can move the gradients at and beside Eu. In our tests it moved some heavy elements' by next to nothing, and Bi's in Bi₂Se₃ by over half.", "We haven't compared a gradient at Eu with measurement, so the known error doesn't cover it.", "The gradients are those of the magnetic state, whose order, uneven filling of the orbitals or slight distortion can give a site a gradient or an asymmetry that the structure's symmetry forbids. Where it makes a site's atoms differ, the largest is given. An NQR line leaves out the hyperfine field of that order, which would split it.", "The remaining notes are on the crystal's structure and ground state.", "r²SCAN can make the volume of a compound of divalent Eu 5% too small.", "r²SCAN puts europium's filled 4f states too high, so the real gap may be much wider than r²SCAN's.", "r²SCAN can choose the wrong magnetic order, or give one to a crystal that really has none."], "caution": "The crystal's structure or ground state is in some doubt; see the notes after the results.", "structure": {"origin_choice": 2, "cell": {"a": 9.838, "c": 4.995}, "sites": [["Na", "4e", 0, 0, 0], ["Eu", "2a", 0.25, 0.25, 0], ["P", "8l", 0.5373, 0.25, 0.5], ["O", "8m", 0.1401, 0.8599, 0.3684], ["O", "16n", 0.037, 0.1876, 0.2722]], "relaxed_in": "r²SCAN", "starting_structure": "a guess, made by putting other elements into another crystal's structure, and relaxing or resizing it with learned potentials"}, "values": {"sites": {"Na": {"Vzz_1e21_V_per_m2": 1.72, "asymmetry": 0.8, "Vzz_axis": "at 89° to its shortest bond (to O)", "isotope": "23Na", "quadrupole_coupling_size_MHz": 4.33, "highest_NQR_line_MHz": 2.38}, "Eu": {"Vzz_1e21_V_per_m2": 4.21, "asymmetry": 0.0, "isotope": "151Eu", "quadrupole_coupling_size_MHz": 92.0, "highest_NQR_line_MHz": 27.6}, "P": {"Vzz_1e21_V_per_m2": -8.13, "asymmetry": 0.6}, "O1": {"Vzz_1e21_V_per_m2": 13.0, "asymmetry": 0.41, "isotope": "17O", "quadrupole_coupling_size_MHz": 8.07, "highest_NQR_line_MHz": 2.35}, "O2": {"Vzz_1e21_V_per_m2": 8.56, "asymmetry": 0.13, "isotope": "17O", "quadrupole_coupling_size_MHz": 5.3, "highest_NQR_line_MHz": 1.58}}}, "ground_state": {"method": "r²SCAN", "program": "dft", "energy_above_hull_meV_per_atom": 8, "magnetic_order": "ferromagnetic", "kind_of_order_is_decided_in_this_method": false}, "notes_on_the_results": {"notes": ["The remaining notes are on the crystal's structure and ground state.", "The magnetic order is undecided, since the lowest states are too close to rank with confidence."]}, "run_times": {"this_property": ["r²SCAN single point with electric field gradients (38 atoms, 96 k-points, spin-polarised): 54 s on 16 vCPUs (Intel Xeon)."]}}